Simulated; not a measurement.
{"formula": "Cs3Co(NO2)6", "space_group": "Fm-3", "property": "spin–orbit splittings at the band edges", "method": {"name": "r²SCAN with spin–orbit coupling", "program": "dft", "known_error": "In our tests on 11 semiconductors with no atom heavier than tellurium, r²SCAN's split-off energies were typically 5% under the measured ones (in Carrier and Wei, arXiv:cond-mat/0403409), while its gaps are usually too narrow, and its spin splittings have had only one test against measurement (Sakano et al., arXiv:1205.3005)."}, "notes": ["The bands, and so the gap, were made self-consistent with spin–orbit coupling, with no atom moved.", "The crystal has an inversion, which with time reversal keeps every level twofold, so no band's spins are split.", "The remaining notes are on the crystal's structure and ground state.", "In a compound of low-spin Fe, Co or Ni without moments, the gap in r²SCAN+U can be too wide as well as too narrow."], "structure": {"cell": {"a": 11.222}, "sites": [["Cs", "4a", 0, 0, 0], ["Cs", "8c", 0.25, 0.25, 0.25], ["Co", "4b", 0.5, 0.5, 0.5], ["N", "24e", 0.3262, 0, 0], ["O", "48h", 0, 0.0953, 0.2712]], "relaxed_in": "r²SCAN+U (U = 2.3 eV on Co)", "starting_structure": "a calculated one from the Materials Cloud three-dimensional crystals database, as copied in the data set Massive Atomic Diversity"}, "values": {"r²SCAN_gap_without_the_coupling_eV": 3.12, "r²SCAN_gap_with_the_coupling_eV": 3.11, "valence_top_at": "X", "conduction_bottom_at": "X", "valence_split_off_energy_eV": 0.06, "valence_spin_splitting_meV": 0, "valence_spin_splitting_coefficient_α_eV_Å": 0, "conduction_spin_splitting_meV": 0, "conduction_spin_splitting_coefficient_α_eV_Å": 0}, "ground_state": {"method": "r²SCAN+U", "program": "dft", "energy_above_hull_meV_per_atom": 93, "magnetic_order": "none"}, "notes_on_the_results": {"notes": ["Without the coupling, the valence edge at X has three levels within 38 meV. With it, the second pair of levels there lies 10 meV lower than the first, and the third 73 meV lower. That fits one threefold level which the crystal field has split, with a split-off energy of 60 meV, though the levels' orbitals weren't examined.", "Without the coupling, the conduction edge isn't a threefold level that lies clear of the other bands, so it gets no split-off energy."]}, "run_times": {"this_property": ["r²SCAN single point, 2 runs (22 atoms): 7 s (3×3×3 k-mesh) and 13 s (5×5×5 k-mesh) on 4 vCPUs (AMD EPYC).", "r²SCAN single point with band energies, 2 runs (22 atoms, 3×3×3 k-mesh): 7 s (bands at 4 k-points) and 14 s (bands at 20 k-points) on 4 vCPUs (AMD EPYC).", "r²SCAN+SOC single point with band energies (22 atoms, 3×3×3 k-mesh, with a search for the band edges over many further k-points): 11 s on 16 vCPUs (AMD EPYC).", "Together these used 5.7 vCPU-minutes."]}}